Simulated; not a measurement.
{"formula": "Sn2SiF8", "space_group": "C2/m", "property": "Seebeck coefficient against doping and temperature", "of": {"carriers": "holes"}, "method": {"name": "Boltzmann equation at a constant relaxation time, on HSE06's bands with spin–orbit coupling, as our own script fitted them to its levels and r²SCAN's", "program": "The DFT code and BoltzTraP2 26.3.1", "known_error": "In our only tests with gaps over 1 eV in r²SCAN, on three oxides and TiCoSb, whose gaps reach 2.2 eV, it fell short of all 14 measured coefficients, typically by a third."}, "notes": ["BoltzTraP2 interpolated the bands from 292 k-points that symmetry leaves distinct, and misses further points near the edges by about 1 meV.", "Each mass is that of one parabolic band with as many holes and the same conductivity or Seebeck coefficient.", "The values without an axis are for grains of all orientations side by side. In so low a symmetry the axes are the conductivity's principal ones, which are found anew at each doping and temperature.", "While one sign of carrier conducts, the coefficient depends on how the relaxation time changes with energy, and not on its length. The second set of values has scattering in proportion to the density of states, which in doped crystals missed measurements by more, nearly always falling short, and sometimes had the wrong sign.", "Doping only moves the Fermi level in the static crystal's bands, which is crude at 10²¹ per cm³. Phonon drag and polarons are left out, and whether the crystal can be so doped or so heated isn't calculated.", "The remaining notes are on the crystal's structure and ground state.", "The gap of a halide in r²SCAN+rVV10 is typically 25 to 35% too narrow, by our tests."], "caution": "Some of these results are doubtful; see the notes after them.", "values": {"net_doping_per_cm3": [1e+18, 1e+19, 1e+20, 1e+21], "seebeck_coefficient_microvolt_per_K": {"300 K": [733, 534, 336, 142], "600 K": [783, 584, 386, 186], "900 K": [801, 603, 404, 202]}, "seebeck_coefficient_with_scattering_by_density_of_states_microvolt_per_K": {"300 K": [707, 508, 310, 120], "600 K": [773, 575, 377, 182], "900 K": [806, 608, 410, 212]}, "seebeck_coefficient_by_axis_microvolt_per_K": {"best conducting": {"300 K": [724, 526, 328, 133], "600 K": [774, 575, 377, 176], "900 K": [793, 594, 396, 194]}, "second": {"300 K": [758, 560, 362, 169], "600 K": [806, 608, 410, 208], "900 K": [820, 621, 422, 220]}, "third": {"300 K": [763, 565, 366, 168], "600 K": [802, 604, 405, 203], "900 K": [820, 622, 423, 221]}}, "conductivity_over_relaxation_time_1e18_per_ohm_m_s": {"300 K": [0.0097, 0.097, 0.96, 8.7], "600 K": [0.0073, 0.073, 0.73, 6.8], "900 K": [0.0058, 0.058, 0.58, 5.4]}, "conductivity_over_relaxation_time_by_axis_1e18_per_ohm_m_s": {"best conducting": {"300 K": [0.022, 0.22, 2.2, 19], "600 K": [0.016, 0.16, 1.6, 14], "900 K": [0.012, 0.12, 1.2, 11]}, "second": {"300 K": [0.0052, 0.052, 0.52, 5.3], "600 K": [0.0049, 0.049, 0.48, 4.8], "900 K": [0.0043, 0.043, 0.43, 4.1]}, "third": {"300 K": [0.0016, 0.016, 0.16, 1.7], "600 K": [0.0015, 0.015, 0.15, 1.5], "900 K": [0.0013, 0.013, 0.13, 1.3]}}, "fermi_level_below_the_valence_band_top_eV": {"300 K": [-0.17, -0.11, -0.05, 0.03], "600 K": [-0.38, -0.26, -0.14, -0.01], "900 K": [-0.61, -0.43, -0.25, -0.06]}, "conductivity_mass_in_electron_masses": {"300 K": [2.9, 2.9, 2.9, 3.2], "600 K": [3.8, 3.8, 3.9, 4.2], "900 K": [4.8, 4.8, 4.9, 5.2]}, "seebeck_mass_in_electron_masses": {"300 K": [6.4, 6.4, 6.3, 5.7], "600 K": [4.7, 4.7, 4.7, 4.2], "900 K": [3.6, 3.6, 3.6, 3.3]}, "highest_power_factor_over_relaxation_time_1e10_W_per_m_K2_s": {"300 K": 19, "600 K": 23, "900 K": 22}, "doping_at_that_power_factor_per_cm3": {"300 K": 7e+20, "600 K": 9e+20, "900 K": 1e+21}, "seebeck_coefficient_at_that_power_factor_microvolt_per_K": {"300 K": 177, "600 K": 193, "900 K": 202}, "gap_of_these_bands_eV": 5.31}, "structure": {"cell": {"a": 9.363, "b": 6.965, "c": 5.282, "beta": 105.7}, "sites": [["Sn", "4i", 0.3515, 0, 0.7142], ["Si", "2a", 0, 0, 0], ["F", "4i", 0.1092, 0, 0.7936], ["F", "4i", 0.402, 0, 0.1254], ["F", "8j", 0.1086, 0.1716, 0.1867]], "relaxed_in": "r²SCAN+rVV10", "starting_structure": "a calculated one from the Alexandria database"}, "ground_state": {"method": "r²SCAN+rVV10", "program": "dft", "energy_above_hull_meV_per_atom": 25, "magnetic_order": "none"}, "notes_on_the_results": {"notes": ["The bands are r²SCAN's, corrected by a fit to HSE06's own levels at 48 k-points. Near the edges the fit misses a point that is left out of it by about 1 meV, on average.", "The bands have a gap of 5.31 eV, against a gap of 4.61 eV in r²SCAN with spin–orbit coupling.", "Within 0.3 eV of their top, the valence bands have maxima at the zone-boundary point k = (1, 0, −0.5) (one valley). Here k is in the reciprocal axes of the conventional cell. Valleys with a barrier of under 15 meV between them count as one.", "The highest power factor is sought among the dopings of 10¹⁷ to 10²¹ per cm³ that give the coefficient the carriers' own sign, and leave the Fermi level within 0.5 eV of the gap. At 900 K it is still rising at one of those limits."]}, "run_times": {"this_property": ["r²SCAN single point, 2 runs (11 atoms): 7 s (60 k-points) and 19 s (256 k-points) on 4 vCPUs (AMD EPYC).", "r²SCAN single point with band energies (11 atoms, 60 k-points, bands at 118 k-points): 7 s on 16 vCPUs (AMD EPYC).", "r²SCAN single point with band energies, 2 runs (11 atoms, 60 k-points): 8 s (bands at 15 k-points) and 9 s (bands at 33 k-points) on 4 vCPUs (AMD EPYC).", "r²SCAN+SOC single point with band energies, 5 runs (11 atoms, 60 k-points): from 7 s (bands at 4 k-points) to 25 s (bands at 121 k-points) on 16 vCPUs (AMD EPYC), summing to 72 s.", "Gaussian-process model of a hybrid's correction to the bands, 3 runs: 1 s each on 4 vCPUs (AMD EPYC), summing to 3 s.", "HSE06+SOC single point with band energies, 2 runs (11 atoms, 30 k-points, light settings): 38 s (bands at 16 k-points) and 60 s (bands at 20 k-points) on 16 vCPUs (AMD EPYC).", "BoltzTraP2, band interpolation and Boltzmann transport (11 atoms, 5 bands, 292 irreducible k-points): 5 s on 4 vCPUs (AMD EPYC).", "BoltzTraP2, band interpolation and search for valleys (11 atoms, 5 bands, 292 irreducible k-points): 3 s on 4 vCPUs (AMD EPYC).", "Together these used 51 vCPU-minutes."]}}